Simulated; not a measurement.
{"formula": "C9H6N2S", "space_group": "P-1", "property": "spin–orbit splittings at the band edges", "method": {"name": "r²SCAN with spin–orbit coupling", "program": "dft", "known_error": "In our tests on 11 semiconductors with no atom heavier than tellurium, r²SCAN's split-off energies were typically 5% under the measured ones (in Carrier and Wei, arXiv:cond-mat/0403409), while its gaps are usually too narrow, and its spin splittings have had only one test against measurement (Sakano et al., arXiv:1205.3005)."}, "notes": ["The bands, and so the gap, were made self-consistent with spin–orbit coupling, with no atom moved.", "The crystal has an inversion, which with time reversal keeps every level twofold, so no band's spins are split.", "Coordinates of k are in the reciprocal axes of the conventional cell.", "The remaining notes are on the crystal's structure and ground state.", "In a crystal of molecules, the gap in r²SCAN+rVV10 was typically 35 to 45% narrower than by G₀W₀ in our tests."], "structure": {"cell": {"a": 8.661, "b": 9.711, "c": 9.958, "alpha": 81.12, "beta": 80.19, "gamma": 87.78}, "sites": [["C", "2i", 0.004, 0.238, 0.1209], ["C", "2i", 0.0237, 0.2382, 0.6032], ["C", "2i", 0.0597, 0.6773, 0.2939], ["C", "2i", 0.1087, 0.1249, 0.1435], ["C", "2i", 0.1228, 0.1294, 0.3938], ["C", "2i", 0.1381, 0.1375, 0.6236], ["C", "2i", 0.1606, 0.0808, 0.2663], ["C", "2i", 0.1657, 0.0572, 0.0285], ["C", "2i", 0.1936, 0.0758, 0.5067], ["C", "2i", 0.3126, 0.426, 0.0949], ["C", "2i", 0.3298, 0.4435, 0.6052], ["C", "2i", 0.3331, 0.4127, 0.8492], ["C", "2i", 0.3742, 0.3693, 0.212], ["C", "2i", 0.3753, 0.3656, 0.9787], ["C", "2i", 0.3825, 0.3694, 0.7232], ["C", "2i", 0.4296, 0.8171, 0.7085], ["C", "2i", 0.4848, 0.2652, 0.1884], ["C", "2i", 0.487, 0.2568, 0.7012], ["H", "2i", 0.0219, 0.7101, 0.1946], ["H", "2i", 0.0357, 0.5663, 0.3264], ["H", "2i", 0.1864, 0.6891, 0.2814], ["H", "2i", 0.177, 0.1084, 0.722], ["H", "2i", 0.2455, -0.0047, 0.266], ["H", "2i", 0.2249, 0.5083, 0.0899], ["H", "2i", 0.2816, -0.0062, 0.5005], ["H", "2i", 0.2492, 0.499, 0.8497], ["H", "2i", 0.3031, 0.8095, 0.7418], ["H", "2i", 0.3403, 0.4017, 0.3123], ["H", "2i", 0.4582, 0.9277, 0.6946], ["H", "2i", 0.461, 0.7788, 0.6098], ["N", "2i", 0.0796, 0.6681, 0.9006], ["N", "2i", 0.2136, 0.0016, 0.9346], ["N", "2i", 0.2869, 0.5062, 0.5093], ["N", "2i", 0.4289, 0.8363, 0.319], ["S", "2i", 0.0145, 0.7422, 0.5627], ["S", "2i", 0.4873, 0.763, 0.9804]], "relaxed_in": "r²SCAN+rVV10", "starting_structure": "a measured one from the Crystallography Open Database"}, "values": {"r²SCAN_gap_without_the_coupling_eV": 2.03, "r²SCAN_gap_with_the_coupling_eV": 2.03, "valence_top_at": "zone-boundary point k = (0.5, 0, 0.5)", "conduction_bottom_at": "near k = (0.21, 0.42, 0.46)", "valence_spin_splitting_meV": 0, "valence_spin_splitting_coefficient_α_eV_Å": 0, "conduction_spin_splitting_meV": 0, "conduction_spin_splitting_coefficient_α_eV_Å": 0}, "ground_state": {"method": "r²SCAN+rVV10", "program": "dft", "energy_above_hull_meV_per_atom": 321, "magnetic_order": "none"}, "notes_on_the_results": {"notes": ["Without the coupling, neither edge is a threefold level that lies clear of the other bands, so no split-off energy is given.", "The remaining notes are on the crystal's structure and ground state.", "Its volume ends 9% smaller than in the measured structure from which it began. The calculation leaves out thermal and zero-point expansion."]}, "run_times": {"this_property": ["r²SCAN single point, 2 runs (72 atoms): 9 s (18 k-points) and 38 s (54 k-points) on 16 vCPUs (Intel Xeon).", "r²SCAN single point with band energies, 3 runs (72 atoms, 18 k-points): from 26 s (bands at 39 k-points) to 2.1 min (bands at 70 k-points) on 16 vCPUs (Intel Xeon), summing to 3.1 min.", "r²SCAN+SOC single point with band energies (72 atoms, 18 k-points, with a search for the band edges over many further k-points): 25 s on 16 vCPUs (AMD EPYC).", "Together these used 68 vCPU-minutes."]}}